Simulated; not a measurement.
{"formula": "C20H30Br2Th", "space_group": "Fmm2", "property": "electric field gradients and quadrupole couplings", "method": {"name": "r²SCAN+rVV10", "program": "dft", "known_error": "In our tests on 74 crystals, 83 quadrupole couplings of various elements lay typically 10% from the measured ones, and within 25% four times in five, though small ones can be far off."}, "notes": ["The gradients are for atoms at rest. Vzz is the tensor's principal value of largest size. A coupling is the size of eQVzz/h, for the isotope's tabulated quadrupole moment Q (Stone, IAEA, INDC(NDS)-0833, 2021). A site's number counts its element's sites in the structure's order.", "Spin–orbit coupling is left out, which can move the gradients at and beside Th. In our tests it moved some heavy elements' by next to nothing, and Bi's in Bi₂Se₃ by over half.", "We haven't compared a gradient at Th with measurement, so the known error doesn't cover it.", "Our tests had no ²H. Where water or a CH₃, NH₃ or NH₄ group turns, a measured coupling is an average, and can be far smaller.", "The remaining notes are on the crystal's structure and ground state.", "In a crystal of molecules, the gap in r²SCAN+rVV10 was typically 35 to 45% narrower than by G₀W₀ in our tests."], "structure": {"cell": {"a": 14.859, "b": 17.413, "c": 8.083}, "sites": [["Th", "4a", 0, 0, -0.0017], ["C", "8c", 0, 0.1585, 0.0257], ["C", "8c", 0, 0.1895, 0.1984], ["C", "16e", 0.0479, 0.1136, 0.7725], ["C", "16e", 0.0773, 0.1418, 0.9285], ["C", "16e", 0.1076, 0.1001, 0.6268], ["C", "16e", 0.1727, 0.1609, 0.9692], ["H", "8c", 0, 0.2523, 0.1991], ["H", "16e", 0.0593, 0.1707, 0.2673], ["H", "16e", 0.0743, 0.0673, 0.5296], ["H", "16e", 0.1275, 0.1553, 0.5724], ["H", "16e", 0.1698, 0.0702, 0.6588], ["H", "16e", 0.1836, 0.1669, 0.1021], ["H", "16e", 0.1905, 0.2157, 0.9108], ["H", "16e", 0.22, 0.1178, 0.9234], ["Br", "8d", 0.1463, 0, 0.2214]], "relaxed_in": "r²SCAN+rVV10", "starting_structure": "a measured one from the Crystallography Open Database"}, "values": {"sites": {"Th": {"Vzz_1e21_V_per_m2": -20.1, "asymmetry": 0.32, "isotope": "229Th", "quadrupole_coupling_size_MHz": 1511, "highest_NQR_line_MHz": 445}, "C1": {"Vzz_1e21_V_per_m2": 1.74, "asymmetry": 0.12}, "C2": {"Vzz_1e21_V_per_m2": 0.77, "asymmetry": 0.05}, "C3": {"Vzz_1e21_V_per_m2": 1.74, "asymmetry": 0.12}, "C4": {"Vzz_1e21_V_per_m2": 1.73, "asymmetry": 0.13}, "C5": {"Vzz_1e21_V_per_m2": 0.75, "asymmetry": 0.59}, "C6": {"Vzz_1e21_V_per_m2": 0.68, "asymmetry": 0.39}, "H1": {"Vzz_1e21_V_per_m2": 2.75, "asymmetry": 0.02, "isotope": "2H", "quadrupole_coupling_size_MHz": 0.19, "highest_NQR_line_MHz": 0.144}, "H2": {"Vzz_1e21_V_per_m2": 2.8, "asymmetry": 0.03, "isotope": "2H", "quadrupole_coupling_size_MHz": 0.193, "highest_NQR_line_MHz": 0.146}, "H3": {"Vzz_1e21_V_per_m2": 2.82, "asymmetry": 0.02, "isotope": "2H", "quadrupole_coupling_size_MHz": 0.195, "highest_NQR_line_MHz": 0.148}, "H4": {"Vzz_1e21_V_per_m2": 2.75, "asymmetry": 0.03, "isotope": "2H", "quadrupole_coupling_size_MHz": 0.19, "highest_NQR_line_MHz": 0.144}, "H5": {"Vzz_1e21_V_per_m2": 2.76, "asymmetry": 0.03, "isotope": "2H", "quadrupole_coupling_size_MHz": 0.19, "highest_NQR_line_MHz": 0.144}, "H6": {"Vzz_1e21_V_per_m2": 2.83, "asymmetry": 0.03, "isotope": "2H", "quadrupole_coupling_size_MHz": 0.195, "highest_NQR_line_MHz": 0.148}, "H7": {"Vzz_1e21_V_per_m2": 2.77, "asymmetry": 0.03, "isotope": "2H", "quadrupole_coupling_size_MHz": 0.192, "highest_NQR_line_MHz": 0.145}, "H8": {"Vzz_1e21_V_per_m2": 2.77, "asymmetry": 0.04, "isotope": "2H", "quadrupole_coupling_size_MHz": 0.191, "highest_NQR_line_MHz": 0.145}, "Br": {"Vzz_1e21_V_per_m2": 9.68, "asymmetry": 0.61, "Vzz_axis": "towards a neighbouring Th", "isotope": "79Br", "quadrupole_coupling_size_MHz": 72.3, "highest_NQR_line_MHz": 38.3}}}, "ground_state": {"method": "r²SCAN+rVV10", "program": "dft", "energy_above_hull_meV_per_atom": 60, "magnetic_order": "none"}, "notes_on_the_results": {"notes": ["By Löwdin's projections, Br's p orbital along the axis of Vzz holds 1.72 electrons, and the two across it 1.86 each on average. These counts move charge from anions to cations, so they compare only between sites with like neighbours, and to about 0.03 electron. In our tests an imbalance of under 0.2 electron followed the gradient poorly."]}, "run_times": {"this_property": ["r²SCAN+rVV10 single point with electric field gradients (53 atoms, 96 k-points): 20 s on 16 vCPUs (AMD EPYC).", "r²SCAN+rVV10 single point (53 atoms, 96 k-points): 35 s on 16 vCPUs (AMD EPYC).", "Together these used 15 vCPU-minutes."]}}